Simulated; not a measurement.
{"formula": "Ba3Zn5Sc2O11", "space_group": "F-43m", "property": "electric field gradients and quadrupole couplings", "method": {"name": "r²SCAN", "program": "dft", "known_error": "In our tests on 74 crystals, 83 quadrupole couplings of various elements lay typically 10% from the measured ones, and within 25% four times in five, though small ones can be far off."}, "notes": ["The gradients are for atoms at rest. Vzz is the tensor's principal value of largest size. A coupling is the size of eQVzz/h, for the isotope's tabulated quadrupole moment Q (Stone, IAEA, INDC(NDS)-0833, 2021). A site's number counts its element's sites in the structure's order.", "The remaining notes are on the crystal's structure and ground state.", "The gap in r²SCAN is typically 20 to 30% too narrow, by our tests."], "structure": {"cell": {"a": 13.262}, "sites": [["Ba", "24f", 0.2065, 0, 0], ["Zn", "16e", 0.4163, 0.4163, 0.4163], ["Zn", "24g", 0.0804, 0.25, 0.25], ["Sc", "16e", 0.6662, 0.6662, 0.6662], ["O", "4a", 0, 0, 0], ["O", "4b", 0.5, 0.5, 0.5], ["O", "16e", 0.1578, 0.1578, 0.1578], ["O", "16e", 0.8272, 0.8272, 0.8272], ["O", "48h", 0.1656, 0.1656, 0.5055]], "relaxed_in": "r²SCAN", "starting_structure": "a guess, made by putting other elements into another crystal's structure, and relaxing or resizing it with learned potentials"}, "values": {"sites": {"Ba": {"Vzz_1e21_V_per_m2": -8.67, "asymmetry": 0.55, "isotope": "137Ba", "quadrupole_coupling_size_MHz": 49.5, "highest_NQR_line_MHz": 25.9}, "Zn1": {"Vzz_1e21_V_per_m2": 0.048, "asymmetry": 0.0, "isotope": "67Zn", "quadrupole_coupling_size_MHz": 0.142, "highest_NQR_line_MHz": 0.043}, "Zn2": {"Vzz_1e21_V_per_m2": -1.59, "asymmetry": 0.56, "isotope": "67Zn", "quadrupole_coupling_size_MHz": 4.69, "highest_NQR_line_MHz": 1.34}, "Sc": {"Vzz_1e21_V_per_m2": -0.84, "asymmetry": 0.0, "Vzz_axis": "along ⟨111⟩", "isotope": "45Sc", "quadrupole_coupling_size_MHz": 4.44, "highest_NQR_line_MHz": 0.952}, "O1": {"Vzz_1e21_V_per_m2": 0.0}, "O2": {"Vzz_1e21_V_per_m2": 0.0}, "O3": {"Vzz_1e21_V_per_m2": -1.58, "asymmetry": 0.0, "isotope": "17O", "quadrupole_coupling_size_MHz": 0.975, "highest_NQR_line_MHz": 0.293}, "O4": {"Vzz_1e21_V_per_m2": 1.41, "asymmetry": 0.0, "isotope": "17O", "quadrupole_coupling_size_MHz": 0.873, "highest_NQR_line_MHz": 0.262}, "O5": {"Vzz_1e21_V_per_m2": -3.59, "asymmetry": 0.46, "isotope": "17O", "quadrupole_coupling_size_MHz": 2.22, "highest_NQR_line_MHz": 0.641}}}, "ground_state": {"method": "r²SCAN", "program": "dft", "energy_above_hull_meV_per_atom": 0, "magnetic_order": "none"}, "notes_on_the_results": {"notes": ["Among the atoms of Sc, Vzz lies along 4 different directions."]}, "run_times": {"this_property": ["r²SCAN single point with electric field gradients (42 atoms, 4×4×4 k-mesh): 61 s on 4 vCPUs (AMD EPYC)."]}}